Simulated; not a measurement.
{"formula": "Ca2RuGa6", "space_group": "P-3m1", "property": "Bader charges", "method": {"name": "r²SCAN, with Bader's analysis of the density", "program": "our DFT code", "known_error": "In our tests on over 100 crystals, our DFT code's and VASP's mean charges of an element differed by 0.01 e in the median, and by about 0.3 e at most, in perchlorates, where our DFT code's match a calculation with all the electrons."}, "notes": ["A Bader charge is not an oxidation state: in a salt it's usually smaller, and in an alloy it also counts how the atoms share the space.", "Our own script averages the atoms' charges, and gives any maximum of the density on a bond between two like atoms of a non-metal or metalloid to those atoms.", "Electrons between the atoms, as in an electride, count as an atom's unless the density has a maximum there."], "structure": {"cell": {"a": 5.762, "c": 5.834}, "sites": [["Ca", "2d", "1/3", "2/3", 0.1445], ["Ru", "1a", 0, 0, 0], ["Ga", "6i", 0.1711, 0.8289, 0.6753]], "relaxed_in": "r²SCAN", "starting_structure": "a calculated one from the Alexandria database"}, "values": {"mean_charges_e": {"Ca": 1.35, "Ru": -0.98, "Ga": -0.29}, "mean_basin_volumes_Å3": {"Ca": 13.6, "Ru": 22.8, "Ga": 19.6}}, "ground_state": {"method": "r²SCAN", "program": "our DFT code", "energy_above_hull_meV_per_atom": 105, "magnetic_order": "none"}, "run_times": {"this_property": ["Our DFT code, r²SCAN single point with Bader charges (9 atoms, 675 k-points): 40 s on 4 vCPUs (Intel Xeon)."]}}